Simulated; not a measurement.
{"formula": "Cu3Si2", "space_group": "R-3m", "property": "optical response and colour of a metal", "method": {"name": "r²SCAN", "program": "dft", "known_error": "In our tests on 21 metals, its reflectance near 633 nm missed the measured one by 4 percentage points in the median, but by 19 to 28 in copper, TiN and AuAl₂, and in an earlier test by 38 in VN."}, "notes": ["The spectrum is that of independent particles, without local fields or spin–orbit coupling. The free electrons' damping isn't calculated, but taken as 0.1 eV. The transitions between bands are smeared by 0.1 eV, and their lifetimes, which would smooth peaks and dips, are left out.", "A reflectance is a flat surface's at normal incidence, and the colour is that of its mirror reflection in daylight. They and ε are means over polarisations. The film is free-standing and has that mean ε, and the sunlight is AM1.5G. The sphere is far smaller than the wavelength, and a value for a range is a mean over photon energy. The dip is the lowest clear local minimum from 390 to 750 nm, and its place is only rough.", "r²SCAN puts the filled d bands of Cu too high, so any transitions from them begin too low, in a true metal by some tenths of an eV.", "The lowest plasmon is taken as the first energy at which ε₁ rises through zero with an ε₂ under 2, or under 5 if that zero is sharp. The strongest peak of energy loss can lie far higher. Over 8 eV ε₁ often grazes zero, so the plasmon can be many eV wide, and another zero could have counted. Its energy hasn't been tested against measurement."], "values": {"unscreened_plasma_energy_of_free_electrons_eV": 7.04, "least_unscreened_plasma_energy_over_polarisations_eV": 5.06, "polarisation_of_plasmon_and_onset": "across c", "lowest_plasmon_eV": 18.47, "interband_onset_eV": null, "reflectance_percent": {"450 nm": 70, "550 nm": 70, "633 nm": 67, "650 nm": 67}, "permittivity_at_633_nm": {"ε1": -13, "ε2": 23}, "dip_in_reflectance": {"wavelength_nm": 630, "reflectance_percent": 67}, "interband_ε2": {"0.5 eV": 113, "0.75 eV": 93, "1 eV": 61, "1.25 eV": 54, "1.5 eV": 29, "2 eV": 23, "3 eV": 14, "5 eV": 9.7}, "plasmonic_quality_−ε1/ε2_at_633_nm": 0.57, "colour_CIELAB": {"L*": 87, "a*": -2, "b*": -1, "C*": 2}, "sunlight_absorbed_by_an_opaque_piece_percent": 25, "daylight_through_a_10_nm_film_percent": 16, "width_of_hyperbolic_range_eV": 0.0, "absorption_of_a_small_sphere_in_water_um2_per_um3": {"400 to 700 nm": 9.3, "700 to 1350 nm": 3.2}, "mean_interband_ε2_from_800_to_2500_nm": 69}, "structure": {"cell": {"a": 2.68, "c": 29.414}, "sites": [["Cu", "3a", 0, 0, 0], ["Cu", "6c", 0, 0, 0.2012], ["Si", "6c", 0, 0, 0.4006]], "relaxed_in": "r²SCAN", "starting_structure": "a calculated one from the Alexandria database"}, "ground_state": {"method": "r²SCAN", "program": "dft", "energy_above_hull_meV_per_atom": 184, "magnetic_order": "none"}, "notes_on_the_results": {"notes": ["The free electrons' plasma energy is 7.04 eV (7.8 across c and 5.1 along c). The plasmon is given for light polarised across c, where the crystal conducts best. With the transitions between bands, the lowest plasmon lies at 18.47 eV, where that polarisation's ε₁ rises through zero and ε₂, with the free electrons' part, is 0.49.", "Up to 8 eV, the mean ε₂ of the transitions between bands has local peaks of 114 at 0.5 eV and 9.7 at 5.0 eV. For light polarised across c, the ε₂ of the transitions between bands is already over 1 at 0.3 eV, the lowest energy that is looked at, so no onset is given. A clear window, in which it stays under 1 just above the plasmon, is looked for only where the plasmon lies under 5 eV.", "At 633 nm, by axis, ε is −24 + 25i across c and 8.8 + 19i along c. Depending on the polarisation, it reflects 77% across c and 48% along c, a contrast of 29 points.", "The absorption of a small sphere of it in water has no strong, clear peak between 0.5 and 5 eV, but rises to 56 μm² per μm³ by 5 eV. The sphere's plasmon needs ε₁ near −3.5 and a small ε₂.", "From 1.70 eV to 2.52 eV, ε₁ is negative for one polarisation and positive for another, and that is the widest of several such stretches. But to count as hyperbolic it has to be larger in size than ε₂ in both, and no such range is 0.05 eV wide. Within that stretch it comes nearest at 1.96 eV, where ε is −24 + 25i across c and 8.8 + 19i along c."]}, "run_times": {"this_property": ["r²SCAN single point with independent-particle optics (5 atoms, 1,024 k-points, 21 empty bands): 15 min on 4 vCPUs (Intel Xeon Platinum 8375C)."]}}